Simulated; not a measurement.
{"formula": "CdGaAlTeS3", "space_group": "P1", "property": "relaxed structure and formation energy", "method": {"name": "r²SCAN+rVV10", "program": "dft"}, "notes": ["A learned potential took the relaxation's first steps, and DFT finished it. No distortion of lower symmetry was looked for, except any that an order of spins or orbitals brings, so the crystal may be unstable against one.", "The values with spin–orbit coupling rest on a further run, with no atom moved. All the others leave it out.", "The hull is built from a list of measured and predicted phases of these elements, in the same method. Most of those were relaxed by a learned potential and then loosely by DFT, which in a few left the potential's cell as it was.", "A label such as S1 counts that element's sites, in the structure's order.", "Our list of phases has no other structure of this formula, so none was compared.", "The gap in r²SCAN+rVV10 is typically 20 to 30% too narrow, by our tests."], "values": {"formation_energy_eV_per_atom": -0.847, "energy_above_hull_meV_per_atom": 51, "cohesive_energy_eV_per_atom": 3.68, "band_gap_eV": 2.54, "gap_is_direct": false, "least_direct_gap_eV": 2.57, "density_g_per_cm3": 4.13, "volume_Å3_per_atom": 24.86, "magnetic_order": "none", "formation_energy_with_spin_orbit_eV_per_atom": -0.844, "band_gap_with_spin_orbit_eV": 2.5, "least_direct_gap_with_spin_orbit_eV": 2.5, "dimensions_of_bonding": 3, "is_polar": true, "nearest_neighbours_Å": {"Al–S": 2.26, "Ga–S": 2.29, "Cd–S": 2.55, "Ga–Te": 2.59}, "neighbours": {"Cd": "3 S (1 at 2.55, 1 at 2.56 and 1 at 2.57 Å) and 1 Te at 2.78 Å [CdS₃Te tetrahedron, angles 101 to 117°]", "Ga": "3 S (1 at 2.29 and 2 at 2.30 Å) and 1 Te at 2.59 Å [GaS₃Te tetrahedron, angles 102 to 117°]", "Al": "3 S (1 at 2.26 and 2 at 2.27 Å) and 1 Te at 2.61 Å [AlS₃Te tetrahedron, angles 105 to 115°]", "Te": "1 Ga at 2.59 Å, 1 Al at 2.61 Å and 1 Cd at 2.78 Å", "S1, S2 and S3": "1 Al at 2.26 to 2.27 Å, 1 Ga at 2.29 to 2.30 Å and 1 Cd at 2.55 to 2.57 Å"}, "shortest_distances_of_other_pairs_Å": {"Ga–Al": 3.76, "Cd–Ga": 3.81, "Cd–Al": 3.95}, "lowest_mixture_of_other_formulas": [{"formula": "CdAl2S4", "space_group": "I-4", "share_of_atoms": 0.5, "formation_energy_eV_per_atom": -1.154, "structure_is_from": "the Materials Project"}, {"formula": "CdGa2S4", "space_group": "I-4", "share_of_atoms": 0.25, "formation_energy_eV_per_atom": -0.842, "structure_is_from": "the Materials Project"}, {"formula": "CdGa2Te4", "space_group": "I-4", "share_of_atoms": 0.25, "formation_energy_eV_per_atom": -0.443, "structure_is_from": "the Materials Project"}], "energy_above_that_mixture_meV_per_atom": 51}, "structure": {"cell": {"a": 5.653, "b": 5.834, "c": 6.497, "alpha": 113.59, "beta": 114.11, "gamma": 92.06}, "sites": [["Cd", "1a", 0, 0, 0], ["Ga", "1a", 0.2191, 0.7343, 0.4798], ["Al", "1a", 0.4758, 0.5206, -0.0008], ["Te", "1a", 0.5917, 0.1455, 0.695], ["S", "1a", 0.1258, 0.6125, 0.7376], ["S", "1a", 0.3705, 0.4158, 0.2554], ["S", "1a", 0.8503, 0.8448, 0.2524]], "relaxed_in": "r²SCAN+rVV10", "before_relaxation": {"source": "a calculated one from the Open Quantum Materials Database", "space_group": "P1", "cell": {"a": 5.728, "b": 5.878, "c": 6.586, "alpha": 113.52, "beta": 113.77, "gamma": 92.02}, "sites": [["Cd", "1a", 0, 0, 0], ["Ga", "1a", 0.2216, 0.7361, 0.4825], ["Al", "1a", 0.4809, 0.5217, 0.0039], ["Te", "1a", 0.5945, 0.1469, 0.6976], ["S", "1a", 0.1346, 0.6138, 0.744], ["S", "1a", 0.3708, 0.4155, 0.2561], ["S", "1a", 0.853, 0.8437, 0.2548]]}}, "notes_on_the_results": {"notes": ["Through its 1 Te and 3 S, Cd shares corners with 4 Ga and 4 Al. Through its 1 Te and 3 S, Ga shares corners with 4 Cd and 4 Al. Through its 1 Te and 3 S, Al shares corners with 4 Cd and 4 Ga.", "The formation energy is relative to hcp Cd, α-Ga, fcc Al, trigonal Te and orthorhombic S₈.", "No moments survive from a start with parallel spins.", "The band gap is indirect, from a point near k = (−0.34, 0.32, 0.16) to Γ. The least direct gap lies at Γ. Here k is in the reciprocal axes of the conventional cell."], "on_the_method": {"known_error": "On compounds with a large volume per atom in our tests, it missed measured formation enthalpies by 0.06 eV per atom and volumes by 1.7% on average. Its competing phases and elements may have used any of our builds. Put on one zero, their energies agreed within 0.13 meV per atom in nine of ten, but about one magnetic run in fifty ended in another state."}}, "run_times": {"relaxation_and_ground_state": ["The learned potential PET-MAD, first guess at the structure, which DFT may not use (7 atoms): 8 s on 4 vCPUs (AMD EPYC).", "r²SCAN+rVV10 single point, 2 runs (7 atoms): 11 s (45 k-points) and 25 s (4×4×4 k-mesh, spin-polarised) on 4 vCPUs (Intel Xeon).", "r²SCAN+rVV10 single point (7 atoms, 280 k-points): 8 s on 16 vCPUs (AMD EPYC).", "r²SCAN+rVV10 relaxation (7 atoms, 4×4×4 k-mesh, 6 steps): 27 s on 16 vCPUs (Intel Xeon).", "r²SCAN+rVV10 single point with band energies (7 atoms, 4×4×4 k-mesh, bands at 203 k-points): 15 s on 16 vCPUs (Intel Xeon).", "r²SCAN+rVV10 single point with band energies (7 atoms, 4×4×4 k-mesh, bands at 45 k-points): 20 s on 4 vCPUs (Intel Xeon).", "r²SCAN+rVV10+SOC single point with band energies (7 atoms, 45 k-points, bands at 11 k-points): 15 s on 16 vCPUs (Intel Xeon).", "Together these used 22 vCPU-minutes."]}}